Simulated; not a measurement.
{"step": "CH3CH2OH* → CH2CH2OH* + H*", "face": "Co(0001)", "about": "Part of a network of reactions for the thermal atomic layer deposition of Co on itself. The slab was cut from the crystal at rev-vdW-DF2's lattice (a = 2.478, c = 4.003 Å), and is 6.0 Å thick, with its lowest 50% of atoms held. It's a magnet in rev-vdW-DF2, with up to 1.7 μB on an atom, and the learned potentials that proposed its structures take no spin. In rev-vdW-DF2's tests of this slab with Cl, CO and an adatom, a finer k-mesh than the energies' moved an energy of adsorption by up to 0.02 eV (1.2%), a wider cell (where the site was the same) by 0.01 eV (0.7%), and more held layers by 0.02 eV (0.9%), where the percentages are of those energies' mean size. r²SCAN+rVV10 makes the clean slab a stronger magnet than rev-vdW-DF2 does (1.80 μB an atom against 1.67), and can stand apart on it: counted from CH₄ and H₂, it puts a C atom 0.67 eV higher, against at most 0.13 on the pure metals without spin.", "method": "Plane-wave PAW DFT in our DFT code. rev-vdW-DF2 made the structures and vibrations, from starts that learned potentials proposed, and r²SCAN+rVV10, optB88-vdW and RPBE are single points on those structures. optB88-vdW is close kin to rev-vdW-DF2, so their agreement shows little, and RPBE has no dispersion, so it binds large fragments too weakly. A star marks what is adsorbed. Each fragment is alone in its cell on a clean face, where a film that grows is crowded and rough. Energies are electronic, with no zero-point energy unless they say so. The slab is Co64, with its lowest 32 atoms held, in a cell of 0.85 nm² by 25 Å, with a dipole correction. Its k-mesh is 2×2 shifted for structures and 3×3 shifted for energies, which are extrapolated from a Gaussian smearing of 0.2 eV. Each energy had a search for lower electronic states. rev-vdW-DF2's also tested for a magnet, and the other methods have spin only where it found one. Wavenumbers are with the slab held still, so by the reduced mass the stretch of a bond to one of its atoms is too low, by up to about half where that atom is much the lighter. Reactants and products are each at their lowest found, and apart, from runs that aren't among those timed here. Free molecules and solids were relaxed in rev-vdW-DF2 too, in cells and meshes of their own, and each method has one cutoff for them and the slab. Atoms count as bonded within 1.22 times the sum of their covalent radii plus 0.1 Å, and hollows of different stacking aren't told apart.", "search": "The learned potential PET-MAD began 18 scans and 40 guesses with the bonds half made, and refined the lowest, which it also tried at 24 other places. Another learned potential climbed from 32 copies of the lowest tops. DFT tried 2 of the lowest paths, and a lower one may exist. Moves between sites and conformers are taken to be faster than the step. One calculator jumped between all these structures, which is the likely cause of any warning on its trajectory's energy.", "known_errors": ["Against 15 barriers of small molecules on Ru, Rh, Ir and NiAl, derived from measurements (three are those of functionals that match molecular beams, one of them RPBE), the mean absolute error was 0.41 eV (46% of the mean size) in rev-vdW-DF2, 0.50 (55%) in r²SCAN+rVV10, 0.35 (39%) in optB88-vdW and 0.16 (18%) in RPBE. On average rev-vdW-DF2 put the 7 from the gas 0.56 eV (77%) too low, the 5 splittings on the surface 0.29 eV (31%) too low and the 3 recombinations 0.28 eV (22%) too high. In rev-vdW-DF2, 29 differences between them of over 0.2 eV (0.87 on average) were 58% off, and 86% had the right sign. So rev-vdW-DF2 missed our pass mark (0.2 eV and 25%, with differences under 50% off and 85% right in sign). RPBE met it. Trends between faces are barely tested. No measured case had a halogen, a precursor or a large ligand, or was on Mo or a silicide.", "A random 162 steps were searched again on PET-MAD alone, about three times as hard and from another seed. In rev-vdW-DF2 its top was over 0.1 eV lower (about 14% of a typical barrier) in 24, and that much higher in 11. Only 10 of the lower ones were converged saddles that lead to the products, and those were at most 0.5 eV lower.", "As a test of the program alone, VASP made r²SCAN+rVV10 single points on the same structures for 1099 steps of smaller fragments without spin. Its barriers differed from our DFT code's by a mean 0.004 eV (0.6% of their mean size), and by at most 0.03."], "outcome": "The top is a saddle that was converged on DFT's forces, with a negative curvature along its mode. DFT relaxations from its two sides gave the structures before and after it. Those could stop at 0.05 eV/Å, so either may be a shelf and no true minimum.", "top_above_the_reactants_eV": {"rev-vdW-DF2": 0.83, "r²SCAN+rVV10": 0.93, "optB88-vdW": 0.93, "RPBE": 1.18, "range": "0.35 eV, 36% of their mean size (0.10 eV without RPBE)"}, "top_above_the_free_molecule_eV": {"rev-vdW-DF2": 0.19, "r²SCAN+rVV10": 0.15, "optB88-vdW": 0.23, "RPBE": 1.24, "range": "1.09 eV, 241% of their mean size (0.08 eV without RPBE)", "signs": "agree"}, "reaction_energy_eV": {"rev-vdW-DF2": 0.11, "r²SCAN+rVV10": 0.03, "optB88-vdW": 0.24, "RPBE": 0.55, "range": "0.52 eV, 224% of their mean size (0.21 eV without RPBE)", "signs": "too near zero to tell"}, "rates": {"about": "By transition-state theory, at kT/h over the highest in free energy of the top and the two sides, with no tunnelling, diffusion or count of equivalent paths. Where two fragments meet, a constant is per site, and is to be multiplied by both coverages. The adsorbate's atoms vibrate harmonically on a rigid slab, with imaginary modes and those under 50 cm⁻¹ raised to that, which understates the entropy of what is loosely bound.", "°C": [200, 300, 400], "forward": {"rev-vdW-DF2_zero_point_change_to_the_top_eV": -0.16, "rev-vdW-DF2_prefactor_over_the_top_at_300_°C_per_s": "4.5e+11", "log10_rate_constant_per_s": {"rev-vdW-DF2": [4.5, 5.7, 6.6], "r²SCAN+rVV10": [3.4, 4.9, 5.9], "optB88-vdW": [3.4, 4.8, 5.9], "RPBE": [0.8, 2.7, 4.1], "range": [3.7, 3.0, 2.5], "range_without_RPBE": [1.1, 0.9, 0.7]}}, "backward": {"rev-vdW-DF2_zero_point_change_to_the_top_eV": 0.0, "rev-vdW-DF2_prefactor_over_the_top_at_300_°C_per_s": "1.3e+13", "log10_rate_constant_per_s": {"rev-vdW-DF2": [5.4, 6.8, 7.8], "r²SCAN+rVV10": [3.5, 5.2, 6.4], "optB88-vdW": [5.7, 7.0, 8.0], "RPBE": [6.4, 7.7, 8.5], "range": [2.9, 2.5, 2.1], "range_without_RPBE": [2.2, 1.8, 1.6]}}, "from_the_gas": {"about": "Of an ideal gas that is trapped at every collision, and then either leaves or takes this step, on 15 sites a nm².", "collisions_per_site_and_s_at_10_Pa": [12000.0, 11000.0, 10000.0], "log10_chance_per_collision": {"rev-vdW-DF2": [-5.6, -5.3, -5.1], "r²SCAN+rVV10": [-5.1, -4.9, -4.7], "optB88-vdW": [-6.0, -5.6, -5.4], "RPBE": [-16.8, -14.5, -12.9], "range": [11.7, 9.6, 8.2], "range_without_RPBE": [0.9, 0.7, 0.7]}}}, "in_rev-vdW-DF2": {"apart": {"CH3CH2OH*": "O to 1 Co", "CH2CH2OH*": "C to 2 Co; O to 1 Co", "H*": "H to 3 Co"}, "along_the_path": {"before": {"eV_against_the_top_on_the_structures_mesh": -0.83, "parting_C1–H2_Å": 1.1, "bonded": "O to 1 Co"}, "top": {"eV_against_the_top_on_the_structures_mesh": 0.0, "parting_C1–H2_Å": 1.55, "bonded": "C to 1 Co; H to 1 Co; O to 1 Co"}, "after": {"eV_against_the_top_on_the_structures_mesh": -0.7, "parting_C1–H2_Å": 2.85, "bonded": "C to 2 Co; H to 3 Co; O to 1 Co"}}, "at_the_top": {"bonds_to_the_slab_Å": {"C1–Co(s)": [2.16], "H2–Co(s)": [1.57], "O8–Co(s)": [2.15]}, "own_bonds_Å": {"C1–H3": 1.1, "C1–H4": 1.1, "C1–C5": 1.51, "C5–H6": 1.1, "C5–H7": 1.1, "C5–O8": 1.45, "O8–H9": 0.98}, "bader_charge_e": -0.23, "bader_charges_e": {"C1": -0.17, "H2": -0.1, "H3": 0.03, "H4": 0.03, "C5": 0.45, "H6": 0.03, "H7": 0.02, "O8": -1.06, "H9": 0.55}, "work_function_eV": {"clean": 5.21, "with_it": 4.17}, "d_band_centre_of_the_bonded_atoms_when_clean_eV": -1.39, "moment_of_the_cell_μB": {"clean": 106.89, "with_it": 106.08}, "largest_move_of_a_slab_atom_Å": 0.14, "wavenumbers_cm-1": "918i 81 112 118 194 230 329 407 472 570 720 858 897 1010 1033 1109 1194 1299 1342 1381 1431 1644 2916 2925 2966 2984 3540", "structure_Å": "C1 0.00 0.00 2.29; H2 1.00 -0.41 1.17; H3 0.84 0.47 2.82; H4 -0.86 0.69 2.36; C5 -0.31 -1.35 2.90; H6 0.55 -2.03 2.81; H7 -0.58 -1.25 3.96; O8 -1.39 -2.04 2.22; H9 -2.23 -1.57 2.39; Co(s) -0.07 0.11 0.13; Co(s) -1.33 -2.08 0.08"}}, "notes": ["No barrier was sought between the gas and its adsorbed state."], "run_times": ["a search for a fragment's poses with the learned potential PET-MAD (73 atoms): 787 s on 16 vCPUs (Intel Xeon).", "a search for a step's saddles with the learned potential PET-MAD (73 atoms): 969 s on 16 vCPUs (Intel Xeon).", "rev-vdW-DF2 search for a saddle and its ends in our DFT code, with the learned potential PET-MAD choosing the steps (73 atoms): 7,500 s on 16 vCPUs (Intel Xeon).", "rev-vdW-DF2 relaxation of a slab in our DFT code (64 atoms): 82 s on 16 vCPUs (Intel Xeon).", "rev-vdW-DF2 single point on a slab in our DFT code, with a search for lower electronic states, 3 runs (64 to 73 atoms): 125 to 431 s each on 16 vCPUs (AMD EPYC, Intel Xeon).", "r²SCAN+rVV10 single point on a slab in our DFT code, with a search for lower electronic states, 2 runs (64 to 73 atoms): 301 to 401 s each on 16 vCPUs (AMD EPYC, Intel Xeon).", "optB88-vdW single point on a slab in our DFT code, with a search for lower electronic states, 2 runs (64 to 73 atoms): 136 to 373 s each on 16 vCPUs (AMD EPYC).", "RPBE single point on a slab in our DFT code, with a search for lower electronic states, 2 runs (64 to 73 atoms): 103 to 300 s each on 16 vCPUs (AMD EPYC, Intel Xeon).", "searches for saddles and their ends with a learned potential, and not DFT (73 atoms): 22 s on one shared H100.", "rev-vdW-DF2 force constants of an adsorbate by finite differences in our DFT code, 2 runs (73 atoms): 657 to 668 s each on 16 vCPUs (AMD EPYC)."]}